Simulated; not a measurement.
{"formula": "PbZrO4", "space_group": "I4_1/a", "property": "Seebeck coefficient against doping and temperature", "of": {"carriers": "electrons"}, "method": {"name": "Boltzmann equation at a constant relaxation time, on r²SCAN's bands with spin–orbit coupling", "program": "The DFT code and BoltzTraP2 26.3.1", "known_error": "In our only tests with gaps over 1 eV in r²SCAN, on three oxides and TiCoSb, whose gaps reach 2.2 eV, it fell short of all 14 measured coefficients, typically by a third."}, "notes": ["BoltzTraP2 interpolated the bands from 105 k-points that symmetry leaves distinct, and misses further points near the edges by about 2 meV.", "Each mass is that of one parabolic band with as many electrons and the same conductivity or Seebeck coefficient.", "The values without an axis are for grains of all orientations side by side.", "While one sign of carrier conducts, the coefficient depends on how the relaxation time changes with energy, and not on its length. The second set of values has scattering in proportion to the density of states, which in doped crystals missed measurements by more, nearly always falling short, and sometimes had the wrong sign.", "Doping only moves the Fermi level in the static crystal's bands, which is crude at 10²¹ per cm³. Phonon drag and polarons are left out, and whether the crystal can be so doped or so heated isn't calculated.", "The remaining notes are on the crystal's structure and ground state.", "The gap in r²SCAN is typically 20 to 30% too narrow, by our tests."], "caution": "Some of these results are doubtful; see the notes after them.", "values": {"net_doping_per_cm3": [1e+18, 1e+19, 1e+20, 1e+21], "seebeck_coefficient_microvolt_per_K": {"300 K": [-385, -197, -62, null], "600 K": [-479, -284, -117, null], "900 K": [-538, -342, -164, null]}, "seebeck_coefficient_with_scattering_by_density_of_states_microvolt_per_K": {"300 K": [-332, -150, -32, null], "600 K": [-422, -229, -68, null], "900 K": [-474, -278, -100, null]}, "seebeck_coefficient_by_axis_microvolt_per_K": {"a": {"300 K": [-386, -198, -64, null], "600 K": [-481, -286, -119, null], "900 K": [-542, -346, -168, null]}, "c": {"300 K": [-383, -194, -58, null], "600 K": [-473, -278, -109, null], "900 K": [-527, -330, -150, null]}}, "conductivity_over_relaxation_time_1e18_per_ohm_m_s": {"300 K": [0.062, 0.61, 5.4, null], "600 K": [0.058, 0.57, 5.2, null], "900 K": [0.053, 0.52, 4.8, null]}, "conductivity_over_relaxation_time_by_axis_1e18_per_ohm_m_s": {"a": {"300 K": [0.067, 0.66, 6.0, null], "600 K": [0.063, 0.62, 5.7, null], "900 K": [0.058, 0.58, 5.4, null]}, "c": {"300 K": [0.053, 0.52, 4.3, null], "600 K": [0.047, 0.46, 4.0, null], "900 K": [0.042, 0.41, 3.6, null]}}, "fermi_level_above_the_conduction_band_bottom_eV": {"300 K": [-0.05, 0.02, 0.16, null], "600 K": [-0.16, -0.03, 0.15, null], "900 K": [-0.29, -0.11, 0.12, null]}, "conductivity_mass_in_electron_masses": {"300 K": [0.45, 0.46, 0.52, null], "600 K": [0.49, 0.49, 0.55, null], "900 K": [0.54, 0.54, 0.59, null]}, "seebeck_mass_in_electron_masses": {"300 K": [0.43, 0.43, 0.46, null], "600 K": [0.45, 0.45, 0.47, null], "900 K": [0.47, 0.47, 0.5, null]}, "highest_power_factor_over_relaxation_time_1e10_W_per_m_K2_s": {"300 K": 2.6, "600 K": 8.1, "900 K": 19}, "doping_at_that_power_factor_per_cm3": {"300 K": 2e+19, "600 K": 8e+20, "900 K": 1e+21}, "seebeck_coefficient_at_that_power_factor_microvolt_per_K": {"300 K": -137, "600 K": -54, "900 K": -81}, "with_a_coefficient_of_at_least_100_microvolt_per_K": {"highest_power_factor_over_relaxation_time_1e10_W_per_m_K2_s": {"600 K": 7.1, "900 K": 14}, "doping_at_that_power_factor_per_cm3": {"600 K": 7e+19, "900 K": 3e+20}, "seebeck_coefficient_at_that_power_factor_microvolt_per_K": {"600 K": -135, "900 K": -101}}, "gap_of_these_bands_eV": 2.07}, "structure": {"origin_choice": 2, "cell": {"a": 5.209, "c": 10.763}, "sites": [["Pb", "4a", 0, 0.25, 0.125], ["Zr", "4b", 0, 0.25, 0.625], ["O", "16f", 0.2166, 0.0267, 0.7816]], "relaxed_in": "r²SCAN", "starting_structure": "a calculated one from the Open Quantum Materials Database"}, "ground_state": {"method": "r²SCAN", "program": "dft", "energy_above_hull_meV_per_atom": 47, "magnetic_order": "none"}, "notes_on_the_results": {"notes": ["The bands have a gap of 2.07 eV, against a gap of 2.05 eV without spin–orbit coupling.", "Within 0.3 eV of their bottom, the conduction bands have minima at Γ (one valley).", "A null Seebeck coefficient at one doping is where the Fermi level would lie over 0.5 eV beyond the gap, which wasn't calculated.", "The highest power factor is sought among the dopings of 10¹⁷ to 10²¹ per cm³ that give the coefficient the carriers' own sign, and leave the Fermi level within 0.5 eV of the gap. At 600 and 900 K it is still rising at one of those limits. At 600 and 900 K its coefficient is under 100 μV/K in size, so the carriers' own conduction of heat would leave a poor thermoelectric."]}, "run_times": {"this_property": ["r²SCAN+SOC single point with band energies, 3 runs (12 atoms, 75 k-points): from 9 s (bands at 39 k-points) to 13 s (bands at 62 k-points) on 16 vCPUs (AMD EPYC), summing to 31 s.", "BoltzTraP2, band interpolation and Boltzmann transport (12 atoms, 11 bands, 105 irreducible k-points): 6 s on 4 vCPUs (Intel Xeon).", "BoltzTraP2, band interpolation and search for valleys (12 atoms, 11 bands, 105 irreducible k-points): 3 s on 4 vCPUs (Intel Xeon).", "Together these used 8.9 vCPU-minutes."]}}